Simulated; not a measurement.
{"formula": "NbFeSb", "space_group": "F-43m", "property": "relaxed structure and ground state", "method": {"name": "PBE", "program": "dft", "in_general": "The crystal is relaxed with density functional theory in a plane-wave PAW code, using PBE, a GGA functional, with spin. DFT starts from a learned potential's guess (PET-MAD or PET-OMat) where that lies near the starting structure, and from the starting structure too where the guess goes far. A few collinear magnetic orders are tried wherever a moment survives, and the relaxation keeps the starting symmetry unless such an order lowers it. All this is at 0 K, for perfectly ordered crystals, without zero-point energy, spin–orbit coupling, a Hubbard U or long-range dispersion forces."}, "structure": {"cell": {"a": 5.958}, "sites": [["Nb", "4a", 0, 0, 0], ["Fe", "4c", 0.25, 0.25, 0.25], ["Sb", "4b", 0.5, 0.5, 0.5]], "relaxed_in": "PBE", "starting_structure": "a calculated one from the Materials Project", "before_relaxation": {"space_group": "F-43m", "cell": {"a": 5.941}, "sites": [["Nb", "4a", 0, 0, 0], ["Fe", "4c", 0.25, 0.25, 0.25], ["Sb", "4b", 0.5, 0.5, 0.5]]}}, "values": {"volume_Å3_per_atom": 17.62, "density_g_per_cm3": 8.5, "formation_energy_eV_per_atom": -0.344, "band_gap_eV": 0.53, "least_direct_gap_eV": 1.16, "magnetic_order": "none"}, "notes_on_the_results": {"notes": ["Relaxed NbFeSb: space group F-43m, 3 atoms in the primitive cell, 17.62 Å³ per atom, 8.50 g/cm³", "Neighbours: Nb has 4 Fe at 2.58 Å and 6 Sb at 2.98 Å. Fe has 4 Nb at 2.58 Å and 4 Sb at 2.58 Å. Sb has 4 Fe at 2.58 Å and 6 Nb at 2.98 Å.", "Formation energy: −0.344 eV per atom, from bcc Nb (space group Im-3m), ferromagnetic bcc Fe (space group Im-3m) and rhombohedral Sb (space group R-3m).", "Magnetism: no moments survive from a start with parallel spins.", "Band gap (PBE): 0.53 eV, indirect, from L to X. The least direct gap is 1.16 eV, at X."]}, "run_times": {"this_calculation": ["PBE single point, 3 runs (3 atoms): from 4 s (6×6×6 k-mesh, spin-polarised) to 5 s (9×9×9 k-mesh) on 4 vCPUs (AMD EPYC), summing to 14 s.", "PBE relaxation (3 atoms, 7×7×7 k-mesh, 4 steps): 6 s on 4 vCPUs (AMD EPYC).", "PBE single point with band energies, 2 runs (3 atoms, 432 k-points): 5 s (bands at 20 k-points) and 7 s (bands at 98 k-points) on 4 vCPUs (Intel Xeon).", "Together these used 2.1 vCPU-minutes."]}}